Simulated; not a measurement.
{"formula": "SrCa2O3", "space_group": "P-3m1", "property": "infrared spectrum", "method": {"name": "r²SCAN, from the harmonic vibrations at Γ and the Born charges", "program": "dft", "known_error": "In our tests of r²SCAN on 200 measured infrared and Raman lines of 41 crystals, half of the frequencies were within 1.6% and nine in ten within 7%, soft ones worst, but no intensity was compared with a measurement."}, "notes": ["By symmetry, the optical modes are 2A1g + 2Eg, seen in Raman spectra alone; and 3A2u + 3Eu, seen in infrared spectra alone.", "Only a few kinds of bond are examined in naming a mode's motion, so it may also stretch others.", "The lines are at their harmonic, transverse frequencies. Stability away from Γ wasn't calculated. Intensities are areas, averaged over directions and for a mole of the formula as it's written. A relative one has the largest as 100, and is null where symmetry forbids the line. Brackets give the direction of the field that is absorbed. Only the main shares of the kinetic energy are given.", "The remaining notes are on the crystal's structure and ground state.", "The gap in r²SCAN is typically 20 to 30% too narrow, by our tests."], "structure": {"cell": {"a": 3.474, "c": 8.536}, "sites": [["Sr", "1a", 0, 0, 0], ["Ca", "2d", "1/3", "2/3", 0.3401], ["O", "1b", 0, 0, 0.5], ["O", "2d", "1/3", "2/3", 0.8198]], "relaxed_in": "r²SCAN", "starting_structure": "a calculated one from the Open Quantum Materials Database"}, "values": {"infrared_active_lines": 6, "strongest_line_cm-1": 255, "its_intensity_km_per_mol": 2673, "total_intensity_km_per_mol": 4052, "highest_polar_longitudinal_frequency_cm-1": 536, "lines": [{"frequency_cm-1": 120, "symmetry": "Eu (⊥ c)", "relative_intensity": 0, "raman_active": false, "kinetic_energy": "Sr 54%, Ca 40%"}, {"frequency_cm-1": 151, "symmetry": "Eg", "relative_intensity": null, "raman_active": true, "kinetic_energy": "Ca 94%"}, {"frequency_cm-1": 225, "symmetry": "A2u (∥ c)", "relative_intensity": 13, "raman_active": false, "kinetic_energy": "Sr 52%, O 38%", "motion": "stretches Sr–O"}, {"frequency_cm-1": 255, "symmetry": "Eu (⊥ c)", "relative_intensity": 100, "raman_active": false, "kinetic_energy": "O 75%, Ca 20%", "motion": "stretches Ca–O"}, {"frequency_cm-1": 271, "symmetry": "A2u (∥ c)", "relative_intensity": 37, "raman_active": false, "kinetic_energy": "O 51%, Ca 47%", "motion": "stretches Ca–O"}, {"frequency_cm-1": 287, "symmetry": "Eu (⊥ c)", "relative_intensity": 0, "raman_active": false, "kinetic_energy": "O 96%", "motion": "stretches Ca–O"}, {"frequency_cm-1": 289, "symmetry": "Eg", "relative_intensity": null, "raman_active": true, "kinetic_energy": "O 94%"}, {"frequency_cm-1": 290, "symmetry": "A1g", "relative_intensity": null, "raman_active": true, "kinetic_energy": "Ca 79%, O 21%"}, {"frequency_cm-1": 484, "symmetry": "A2u (∥ c)", "relative_intensity": 0, "raman_active": false, "kinetic_energy": "O 88%", "motion": "stretches Ca–O"}, {"frequency_cm-1": 503, "symmetry": "A1g", "relative_intensity": null, "raman_active": true, "kinetic_energy": "O 79%, Ca 21%", "motion": "stretches Ca–O and Sr–O"}]}, "ground_state": {"method": "r²SCAN", "program": "dft", "energy_above_hull_meV_per_atom": 25, "magnetic_order": "none"}, "notes_on_the_results": {"notes": ["The Born charges, as means over directions and each element's atoms, are 2.43 for Sr, 2.33 for Ca and −2.36 for O."]}, "run_times": {"this_property": ["r²SCAN DFPT Γ-point phonons, permittivity and Born charges with their ground state (6 atoms, 144 k-points, further k-points of its own for the field's response): 31 s on 4 vCPUs (AMD EPYC)."]}}